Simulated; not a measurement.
{"series": "Ta(CO)*, on the clean faces of conductors", "what_changes": "the face", "about": "These values are gathered from the members' own records, and the series may have further members that aren't given here. A pair of members is compared in the methods that have both. The methods disagree on it if two put it in opposite orders, each by more than any stated margin, and it's otherwise too close to tell if one is within that margin. Signs are counted likewise. A percentage is null where the mean size is within the margin. Agreement between methods doesn't show that they're right.", "quantities": [{"quantity": "the energy of Ta(solid) + CH4(g) + H2O(g) → Ta(CO)* + 3 H2(g), in eV", "methods_and_checks": ["Plane-wave PAW DFT. rev-vdW-DF2 made the structures and vibrations, from starts that learned potentials proposed, and r²SCAN+rVV10, optB88-vdW and RPBE are single points on those structures. optB88-vdW is close kin to rev-vdW-DF2, so their agreement shows little, and RPBE has no dispersion, so it binds large fragments too weakly. A star marks what is adsorbed. Each fragment is alone in its cell on a clean face, where a film that grows is crowded and rough. Energies are electronic, with no zero-point energy unless they say so. Against 9 binding energies of H, O and small molecules on Ru, Rh and Ir, derived from measurements, the mean absolute error was 0.33 eV (29% of the mean size) in rev-vdW-DF2, 0.49 (43%) in r²SCAN+rVV10, 0.33 (29%) in optB88-vdW and 0.29 (25%) in RPBE. In rev-vdW-DF2, all of them were too strong. RPBE's error is mostly that of NH₃ and two alkanes, which it binds too weakly or not at all. In rev-vdW-DF2, 7 differences between them of over 0.2 eV (0.61 on average) were 25% off, and 100% had the right sign. So rev-vdW-DF2 missed our pass mark (0.2 eV and 25%, with differences under 50% off and 85% right in sign). Trends between faces are barely tested. No measured case had a halogen, a precursor or a large ligand, or was on Mo or a compound. In all 26 whole reactions that were checked against tabulated enthalpies (of metal halides, carbonyls and RuO₄), all four methods put the way from the gaseous precursor to the film too far uphill, by a mean 1.6 to 1.9 eV a molecule (47% to 57% of the mean size). Their spread doesn't show this error, and how it's shared among the steps is unknown."], "members": [{"member": "Al₃Ta(110)", "rev-vdW-DF2": 2.73, "r²SCAN+rVV10": 3.1, "optB88-vdW": 2.59, "RPBE": 3.05}, {"member": "TaSi₂(10-12)", "note": "It moves an atom of the slab by 1.29 Å, so it doesn't simply lie on the face as that was cut.", "rev-vdW-DF2": 1.28, "r²SCAN+rVV10": 1.39, "optB88-vdW": 1.23, "RPBE": 1.8}, {"member": "ε-TaN(10-11)", "rev-vdW-DF2": 1.28, "r²SCAN+rVV10": 1.41, "optB88-vdW": 1.2, "RPBE": 2.13}], "agreement": {"margin": 0.05, "all methods but RPBE": {"on_each_member's_sign": {"agree": 3, "disagree": 0}, "on_each_pair's_order": {"agree": 2, "disagree": 0, "too_close_to_tell": 1}}, "all methods": {"on_each_member's_sign": {"agree": 3, "disagree": 0}, "on_each_pair's_order": {"agree": 2, "disagree": 0, "too_close_to_tell": 1}}, "r²SCAN+rVV10 against rev-vdW-DF2": {"on_each_member's_sign": {"agree": 3, "disagree": 0}, "on_each_pair's_order": {"agree": 2, "disagree": 0, "too_close_to_tell": 1}, "mean_difference": 0.203, "mean_absolute_difference_as_percent_of_the_mean_size": 11.5, "mean_absolute_difference_in_changes_between_members_as_percent_of_their_mean_size": 17.9}, "optB88-vdW against rev-vdW-DF2": {"on_each_member's_sign": {"agree": 3, "disagree": 0}, "on_each_pair's_order": {"agree": 2, "disagree": 0, "too_close_to_tell": 1}, "mean_difference": -0.09, "mean_absolute_difference_as_percent_of_the_mean_size": 5.1, "mean_absolute_difference_in_changes_between_members_as_percent_of_their_mean_size": 6.2}, "RPBE against rev-vdW-DF2": {"on_each_member's_sign": {"agree": 3, "disagree": 0}, "on_each_pair's_order": {"agree": 2, "disagree": 0, "too_close_to_tell": 1}, "mean_difference": 0.563, "mean_absolute_difference_as_percent_of_the_mean_size": 31.9, "mean_absolute_difference_in_changes_between_members_as_percent_of_their_mean_size": 36.6}}}]}